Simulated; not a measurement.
{"formula": "K3SbSe3", "space_group": "P2_13", "property": "Mössbauer parameters", "of": {"nucleus": "121Sb"}, "method": {"name": "r²SCAN+rVV10", "program": "dft", "known_error": "In our tests its isomer shifts missed 16 measured ones by 0.5 mm/s on average, and its quadrupole couplings missed 83 measured ones of various elements, three of them Sb's, by 10% in the median."}, "notes": ["The parameters are for atoms at rest. Velocities are for the γ ray of 37.13 keV. The coupling is eQVzz, for the ground level's tabulated quadrupole moment Q of −543 mb (Stone, IAEA, INDC(NDS)-0833, 2021).", "The isomer shift is against InSb, from the density at the nucleus by a straight line that is fitted to the measured shifts of 16 sites. In our tests that line put InSb itself at +0.47 mm/s, and not at zero. How well it ranks similar crystals hasn't been tested.", "Spin–orbit coupling is left out, which can move the gradients at and beside Sb. In our tests it moved some heavy elements' by next to nothing, and Bi's in Bi₂Se₃ by over half.", "The remaining notes are on the crystal's structure and ground state.", "The gap in r²SCAN+rVV10 is typically 20 to 30% too narrow, by our tests."], "structure": {"cell": {"a": 9.711}, "sites": [["K", "4a", 0.0751, 0.0751, 0.0751], ["K", "4a", 0.3138, 0.3138, 0.3138], ["K", "4a", 0.8203, 0.8203, 0.8203], ["Sb", "4a", 0.5313, 0.5313, 0.5313], ["Se", "12b", 0.0023, 0.2215, 0.3936]], "relaxed_in": "r²SCAN+rVV10", "starting_structure": "a measured one from the Crystallography Open Database"}, "values": {"sites": {"Sb": {"isomer_shift_mm_per_s": -2.86, "quadrupole_coupling_mm_per_s": 10.2, "Vzz_1e21_V_per_m2": -23.3, "asymmetry": 0, "Vzz_axis": "along ⟨111⟩"}}}, "ground_state": {"method": "r²SCAN+rVV10", "program": "dft", "energy_above_hull_meV_per_atom": 0, "magnetic_order": "none"}, "notes_on_the_results": {"notes": ["By Löwdin's projections, Sb's valence shell holds 1.74 s and 2.73 p electrons, of which the p orbital along the axis of Vzz holds 1.12 electrons, and the two across it 0.81 each on average. These counts move charge from anions to cations, so they compare only between sites with like neighbours, and to about 0.03 electron. In our tests such counts followed large changes of a gradient, but not always those of about 10%. In a few test crystals an s electron was worth about −19 mm/s of shift, and a p electron +1."]}, "run_times": {"this_property": ["r²SCAN+rVV10 single point with electric field gradients (28 atoms, 54 k-points): 20 s on 16 vCPUs (AMD EPYC).", "r²SCAN+rVV10 single point (28 atoms, 54 k-points): 31 s on 16 vCPUs (AMD EPYC).", "Together these used 14 vCPU-minutes."]}}